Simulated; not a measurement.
{"formula": "K2PuSe3", "space_group": "C2/m", "property": "magnetic ordering temperature, exchange couplings and magnons", "method": {"name": "r²SCAN+rVV10 fit to collinear orders' energies, with a classical Monte Carlo", "program": "The DFT code and UppASD 6.0.2", "known_error": "Our tests had too few crystals with such spins to give its error."}, "notes": ["These values belong to the calculated collinear order, which may well not be the real one, and another order would have others.", "The couplings are from the energies of collinear orders, with the relaxed crystal held. 16 runs were made, in cells of up to 24 atoms. The k-meshes have 30 to 60 points.", "The Curie–Weiss temperature is much rougher than an ordering temperature, and can have the wrong sign where couplings compete.", "With the same couplings, quantum spins S would have mean-field and Curie–Weiss temperatures (S + 1)/S times as large as these classical ones.", "The remaining notes are on the crystal's structure and ground state.", "A partly filled 5f shell has several states in r²SCAN, and a calculation can end in one that is up to 0.1 eV per atom above the lowest, with another gap and another ranking of the magnetic orders.", "r²SCAN puts the filled 5f levels of plutonium too high and the empty ones too low, so the real gap may be much wider than r²SCAN's.", "With spin–orbit coupling a gap in r²SCAN+rVV10 is usually too narrow, so it needn't be nearer the real one than the gap without.", "r²SCAN+rVV10 can choose the wrong magnetic order, or give one to a crystal that really has none."], "caution": "Some of these results are doubtful; see the notes after them.", "values": {"neel_temperature_K": null}, "structure": {"cell": {"a": 7.476, "b": 13.087, "c": 7.907, "beta": 108.95}, "sites": [["K", "2a", 0, 0, 0], ["K", "2d", 0, 0.5, 0.5], ["K", "4g", 0, 0.3462, 0], ["Pu", "4h", 0, 0.1678, 0.5], ["Se", "4i", 0.2, 0, 0.7067], ["Se", "8j", 0.2429, 0.1861, 0.2884]], "relaxed_in": "r²SCAN+rVV10", "starting_structure": "a calculated one from the Alexandria database"}, "ground_state": {"method": "r²SCAN+rVV10", "program": "dft", "energy_above_hull_meV_per_atom": 0, "magnetic_order": "antiferromagnetic", "kind_of_order_is_decided_in_this_method": false}, "notes_on_the_results": {"notes": ["Because of the f moments of Pu, none of the figures below is given as a value.", "They are fitted to E = −Σ J e·e over pairs of unit vectors, so a positive J favours parallel spins. There are 7 couplings, out to 8.7 Å, which take in those of longer bonds. Of the couplings, 2 are too small to tell from none, and taken as none. The fit misses the energies by 0.20 meV per spin, where those energies span 47 meV per spin. The spins are Pu 4.0 μB, by the orders' net moments. Spin–orbit coupling is left out, and the functional describes the f moments of Pu badly, so what follows may be far from the truth.", "The chief couplings in meV, each with the first atom's number of such neighbours: Pu–Pu +18.3 (2 at 4.31 Å), +12.2 (1 at 4.39 Å), −1.1 (2 at 7.48 Å), +0.16 (4 at 7.54 Å), −0.8 (2 at 8.67 Å).", "All of one atom's couplings add up to: Pu +45.6 meV.", "In the model this order is stable against every small turn, so no spiral, canting or other order lies lower.", "In a classical Monte Carlo (UppASD) it orders at 55 K, against 176 K in mean field. In one direction its order has next to no stiffness, since its layers or chains are hardly coupled or since couplings cancel, and a lone layer or chain of such spins never quite orders. So the Monte Carlo's figure is only an estimate: the temperature at which the order spreads across the finite sample that was simulated, or across one of its layers. Whether and where the real crystal orders would depend on its anisotropy and on quantum fluctuations, which are left out. The Curie–Weiss temperature is +176 K for these classical spins.", "Magnons, by UppASD's linear spin-wave theory without anisotropy: their band is 47 meV wide, and a softer mode lies below the long waves, so no speed is given for them.", "The remaining notes are on the crystal's structure and ground state.", "The ground state's moments on plutonium are the spins alone, without the orbital moments that spin–orbit coupling brings. The real moments on plutonium, and their order, may be quite different, or they may vanish.", "The magnetic order is undecided, since the lowest states are too close to rank with confidence.", "The ground state's band edges weren't searched for again with spin–orbit coupling, so its gap with that may be too wide."]}, "run_times": {"this_property": ["r²SCAN+rVV10 single point, 16 runs (spin-polarised): from 98 s (24 atoms, 30 k-points) to 12 min (24 atoms, 32 k-points) on 16 vCPUs (Intel Xeon), summing to 74 min.", "UppASD, classical Heisenberg Monte Carlo temperature scan with the model's ground state and spin waves (4 spins and 22 couplings per cell, supercells of some thousands of spins): 28 s on 16 vCPUs (Intel Xeon).", "Together these used 20 vCPU-hours."]}}